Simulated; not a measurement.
{"formula": "HgSnSe", "space_group": "Cmcm", "property": "electric field gradients and quadrupole couplings", "method": {"name": "r²SCAN+rVV10", "program": "dft", "known_error": "These runs use's own PAW data, which differ from the ground state's."}, "notes": ["The gradients are for atoms at rest. Vzz is the tensor's principal value of largest size. A coupling is the size of eQVzz/h, for the isotope's tabulated quadrupole moment Q (Stone, IAEA, INDC(NDS)-0833, 2021).", "Spin–orbit coupling is left out, which can move the gradients at and beside Hg and Sn. In our tests it moved some heavy elements' by next to nothing, and Bi's in Bi₂Se₃ by over half.", "We haven't compared a gradient at Hg with measurement, so the known error doesn't cover it."], "caution": "Some of these results are doubtful; see the notes after them.", "structure": {"cell": {"a": 4.089, "b": 13.084, "c": 6.114}, "sites": [["Hg", "4a", 0, 0, 0], ["Sn", "4c", 0, 0.3337, 0.25], ["Se", "4c", 0, 0.6942, 0.25]], "relaxed_in": "r²SCAN+rVV10", "starting_structure": "a calculated one from the Alexandria database"}, "values": {"sites": {"Hg": {"Vzz_1e21_V_per_m2": -15.8, "asymmetry": 0.15, "Vzz_axis": "towards a neighbouring Hg", "isotope": "201Hg", "quadrupole_coupling_size_MHz": 148, "highest_NQR_line_MHz": 74.2}, "Sn": {"Vzz_1e21_V_per_m2": 15.1, "asymmetry": 0.6}, "Se": {"Vzz_1e21_V_per_m2": 5.75, "asymmetry": 0.01}}}, "ground_state": {"method": "r²SCAN+rVV10", "program": "dft", "energy_above_hull_meV_per_atom": 67, "magnetic_order": "none"}, "notes_on_the_results": {"notes": ["Among the atoms of Hg, Vzz lies along 2 different directions.", "At Sn and Se, a coarser mesh of k-points may change the gradient by up to a quarter, or by 0.04 × 10²¹ V/m² where it is small.", "The remaining notes are on the crystal's structure and ground state.", "Another structure of this formula, one from Alexandria in space group Cmme, lies 24 meV per atom below the crystal."]}, "run_times": {"this_property": ["r²SCAN+rVV10 single point with electric field gradients (6 atoms, 2,700 k-points): 2.1 min on 4 vCPUs (Intel Xeon).", "r²SCAN+rVV10 single point with electric field gradients on a coarser k-mesh as a check (6 atoms, 1,280 k-points): 47 s on 4 vCPUs (Intel Xeon).", "Together these used 11 vCPU-minutes."]}}